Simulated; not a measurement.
{"formula": "Y2PtCu", "space_group": "P2_1/m", "property": "optical response and colour of a metal", "method": {"name": "r²SCAN", "program": "dft", "known_error": "In our tests on 21 metals, its reflectance near 633 nm missed the measured one by 4 percentage points in the median, but by 19 to 28 in copper, TiN and AuAl₂, and in an earlier test by 38 in VN."}, "notes": ["The spectrum is that of independent particles, without local fields or spin–orbit coupling. The free electrons' damping isn't calculated, but taken as 0.1 eV. The transitions between bands are smeared by 0.1 eV, and their lifetimes, which would smooth peaks and dips, are left out.", "A reflectance is a flat surface's at normal incidence, and the colour is that of its mirror reflection in daylight. They and ε are means over polarisations. The film is free-standing and has that mean ε, and the sunlight is AM1.5G. The sphere is far smaller than the wavelength, and a value for a range is a mean over photon energy.", "r²SCAN puts the filled d bands of Cu too high, so any transitions from them begin too low, in a true metal by some tenths of an eV.", "The lowest plasmon is taken as the first energy at which ε₁ rises through zero with an ε₂ under 2, or under 5 if that zero is sharp. The strongest peak of energy loss can lie far higher. Over 8 eV ε₁ often grazes zero, so the plasmon can be many eV wide, and another zero could have counted. Its energy hasn't been tested against measurement."], "values": {"unscreened_plasma_energy_of_free_electrons_eV": 3.84, "least_unscreened_plasma_energy_over_polarisations_eV": 2.91, "polarisation_of_plasmon_and_onset": "in the direction in which the crystal conducts best", "lowest_plasmon_eV": 12.46, "interband_onset_eV": null, "reflectance_percent": {"450 nm": 41, "550 nm": 48, "633 nm": 56, "650 nm": 58}, "permittivity_at_633_nm": {"ε1": -5.5, "ε2": 10}, "interband_ε2": {"0.5 eV": 58, "0.75 eV": 56, "1 eV": 36, "1.25 eV": 28, "1.5 eV": 21, "2 eV": 10, "3 eV": 8.5, "5 eV": 6.9}, "plasmonic_quality_−ε1/ε2_at_633_nm": 0.53, "colour_CIELAB": {"L*": 75, "a*": 3, "b*": 8, "C*": 8}, "sunlight_absorbed_by_an_opaque_piece_percent": 40, "daylight_through_a_10_nm_film_percent": 40, "width_of_hyperbolic_range_eV": 0.0, "absorption_of_a_small_sphere_in_water_um2_per_um3": {"400 to 700 nm": 26, "700 to 1350 nm": 5.8}, "mean_interband_ε2_from_800_to_2500_nm": 39}, "structure": {"cell": {"a": 5.528, "b": 4.446, "c": 7.583, "beta": 110.22}, "sites": [["Y", "2e", 0.2211, 0.25, 0.4341], ["Y", "2e", 0.2244, 0.25, 0.9276], ["Pt", "2e", 0.6528, 0.25, 0.2866], ["Cu", "2e", 0.6554, 0.25, 0.7904]], "relaxed_in": "r²SCAN", "starting_structure": "a calculated one from the Open Quantum Materials Database"}, "ground_state": {"method": "r²SCAN", "program": "dft", "energy_above_hull_meV_per_atom": 0, "magnetic_order": "none"}, "notes_on_the_results": {"notes": ["The free electrons' plasma energy is 3.84 eV (4.6 along b, 3.9 along c and 2.9 perpendicular to the bc plane). The plasmon is given for light polarised in the direction in which the crystal conducts best. That polarisation's ε₁ first rises through zero at 2.28 eV, but with an ε₂ of 8.2 that is too damped to count as a plasmon. The lowest zero that is sharp, or has little loss, is the plasmon at 12.46 eV.", "For light polarised in the direction in which the crystal conducts best, the ε₂ of the transitions between bands is already over 1 at 0.3 eV, the lowest energy that is looked at, so no onset is given. A clear window, in which it stays under 1 just above the plasmon, is looked for only where the plasmon lies under 5 eV.", "At 633 nm, by axis, ε is −8.2 + 12i along a, −6.5 + 11i perpendicular to the ab plane and −2.0 + 8.4i along b. Depending on the polarisation, the reflectance runs from 45 to 63%, a contrast of 18 points.", "The absorption of a small sphere of it in water has no strong, clear peak between 0.5 and 5 eV, but rises to 71 μm² per μm³ by 5 eV. The sphere's plasmon needs ε₁ near −3.5 and a small ε₂.", "From 6.01 eV to 7.01 eV, ε₁ is negative for one polarisation and positive for another, and that is the widest of several such stretches. But to count as hyperbolic it has to be larger in size than ε₂ in both, and no such range is 0.05 eV wide. Within that stretch it comes nearest at 6.28 eV, where ε is −1.7 + 5.6i nearly perpendicular to the bc plane and 0.97 + 4.2i along b."]}, "run_times": {"this_property": ["r²SCAN single point with independent-particle optics (8 atoms, 324 k-points, 80 empty bands, k·p interpolation between the k-points): 39 min on 4 vCPUs (AMD EPYC)."]}}